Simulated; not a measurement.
{"formula": "EuPd3B", "space_group": "Pm-3m", "property": "altermagnetism and spin splitting", "method": {"name": "r²SCAN", "program": "dft", "known_error": "Its classing of a given order agreed with a second analysis for all 137 antiferromagnets in our tests, so it is as sure as the calculated order and structure."}, "notes": ["The remaining notes are on the crystal's structure and ground state.", "A real form can lie above another if it is made at high pressure or temperature. DFT can also misrank two forms, as r²SCAN puts rutile above anatase, and hcp Co above bcc.", "r²SCAN puts Eu's filled 4f levels too high, which narrows the gap of a compound of divalent Eu or closes it, and its volume can be 5% too small. It also binds trivalent Eu too weakly, by about 0.6 eV for each Eu atom beyond its usual error, in our test against measurement.", "r²SCAN can choose the wrong magnetic order in a metal."], "structure": {"cell": {"a": 4.337}, "sites": [["Eu", "1a", 0, 0, 0], ["Pd", "3c", 0, 0.5, 0.5], ["B", "1b", 0.5, 0.5, 0.5]], "relaxed_in": "r²SCAN", "starting_structure": "a calculated one from the Materials Project"}, "values": {"is_altermagnet": false, "largest_spin_moment_within_a_sphere_μB": 6.71}, "ground_state": {"method": "r²SCAN", "program": "dft", "energy_above_hull_meV_per_atom": 134, "magnetic_order": "antiferromagnetic"}, "notes_on_the_results": {"notes": ["In the calculated order, spins are opposed in 2/3 of the Eu–Eu pairs at 4.34 Å and in 2/3 at 6.13 Å. The real crystal's pattern can be another.", "It isn't an altermagnet, since a translation takes one spin's atoms to the other's, which makes the two spins' bands the same at every k-point. None of the orders that were searched is one.", "The remaining notes are on the crystal's structure and ground state.", "Another structure of this formula, one from OQMD in space group P4mm, lies 74 meV per atom below the crystal."]}}